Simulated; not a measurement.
{"formula": "LiFePtO4", "space_group": "Imma", "property": "Bader charges", "method": {"name": "r²SCAN+U (U = 2.5 eV on Fe), with Bader's analysis of the density", "program": "our DFT code", "known_error": "In our tests on over 100 crystals, our DFT code's and VASP's mean charges of an element differed by 0.01 e in the median, and by about 0.3 e at most, in perchlorates, where our DFT code's match a calculation with all the electrons."}, "notes": ["Sites are numbered by element in the order of the structure's list, and are given only where an element's atoms differ by 0.05 e or more.", "A Bader charge is not an oxidation state: in a salt it's usually smaller, and in an alloy it also counts how the atoms share the space.", "Our own script averages the atoms' charges, and gives any maximum of the density on a bond between two like atoms of a non-metal or metalloid to those atoms.", "The values leave out spin–orbit coupling.", "The remaining notes are on the crystal's structure and ground state.", "In our tests on oxides, the gap in r²SCAN with a U missed measured ones by 0.5 eV on average, and was about as often too wide as too narrow.", "r²SCAN+U can choose the wrong magnetic order, or give one to a crystal that really has none."], "values": {"mean_charges_e": {"Li": 0.91, "Fe": 1.91, "Pt": 1.57, "O": -1.1}, "charges_of_unlike_sites_e": {"O1": -1.17, "O2": -1.02}, "mean_basin_volumes_Å3": {"Li": 3.4, "Fe": 7.6, "Pt": 12.7, "O": 13.4}}, "structure": {"cell": {"a": 5.934, "b": 6.121, "c": 8.507}, "sites": [["Li", "4e", 0, 0.25, 0.6399], ["Fe", "4c", 0.25, 0.25, 0.25], ["Pt", "4a", 0, 0, 0], ["O", "8h", 0, 0.0257, 0.2381], ["O", "8i", 0.2242, 0.25, 0.0083]], "relaxed_in": "r²SCAN+U (U = 2.5 eV on Fe)", "starting_structure": "a calculated one, made by putting other elements into a structure from the Materials Project or the Crystallography Open Database and relaxing it with the learned potential PET-OMat"}, "ground_state": {"method": "r²SCAN+U", "program": "our DFT code", "energy_above_hull_meV_per_atom": 0, "magnetic_order": "antiferromagnetic"}, "run_times": {"this_property": ["Our DFT code, r²SCAN+U single point with Bader charges (28 atoms, 144 k-points, spin-polarised): 62 s on 16 vCPUs (Intel Xeon)."]}}